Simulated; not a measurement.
{"formula": "Tl2CdBr2Cl2", "space_group": "Ama2", "property": "spin–orbit splittings at the band edges", "method": {"name": "r²SCAN with spin–orbit coupling", "program": "dft", "known_error": "In our tests on 11 semiconductors with no atom heavier than tellurium, r²SCAN's split-off energies were typically 5% under the measured ones (in Carrier and Wei, arXiv:cond-mat/0403409), while its gaps are usually too narrow, and its spin splittings have had only one test against measurement (Sakano et al., arXiv:1205.3005)."}, "notes": ["The bands, and so the gap, were made self-consistent with spin–orbit coupling, with no atom moved.", "Coordinates of k are in the reciprocal axes of the conventional cell.", "The remaining notes are on the crystal's structure and ground state.", "Without spin–orbit coupling, the gap in r²SCAN+rVV10 of a halide of Tl or Pb is typically about 10% too narrow.", "With spin–orbit coupling a gap in r²SCAN+rVV10 is usually too narrow, so it needn't be nearer the real one than the gap without."], "structure": {"cell": {"a": 10.73, "b": 10.354, "c": 7.835}, "sites": [["Tl", "4a", 0, 0, 0], ["Tl", "4b", 0.25, 0.219, 0.4659], ["Cd", "4b", 0.25, 0.2908, 0.9713], ["Br", "8c", 0.0459, 0.2987, 0.1505], ["Cl", "4b", 0.25, 0.0787, 0.8152], ["Cl", "4b", 0.25, 0.4656, 0.7544]], "relaxed_in": "r²SCAN+rVV10", "starting_structure": "a calculated one, made by putting other elements into a structure from the Materials Project or the Crystallography Open Database and relaxing it with the learned potential PET-OMat"}, "values": {"r²SCAN_gap_without_the_coupling_eV": 3.34, "r²SCAN_gap_with_the_coupling_eV": 2.89, "valence_top_at": "near k = (0, 0.98, 0)", "conduction_bottom_at": "near k = (0.19, 1, 0)", "valence_spin_splitting_meV": 3, "valence_spin_splitting_coefficient_α_eV_Å": 0.12, "conduction_spin_splitting_meV": 150, "conduction_spin_splitting_coefficient_α_eV_Å": 0.75}, "ground_state": {"method": "r²SCAN+rVV10", "program": "dft", "energy_above_hull_meV_per_atom": 49, "magnetic_order": "none"}, "notes_on_the_results": {"notes": ["Without the coupling, neither edge is a threefold level that lies clear of the other bands, so no split-off energy is given.", "Spins at the valence edge: the band's two branches lie 3.0 meV apart. The edge lies 0.013 Å⁻¹ from the zone-boundary point k = (0, 1, 0), where time reversal makes them meet, and under 1 meV higher than the band there. Near that point they part by 2αk, with a linear coefficient α of 0.12 eV Å along [0 1 0], 0.05 along [1 0 0], and next to nothing at right angles to both. The spins circle round the point at right angles to k, in Rashba's pattern. Their component along any one axis makes up at most 84% of their squared length, with each direction of k weighted by its splitting squared. Rashba's pattern makes up 86% of the spins' squared length, with the same weights.", "Spins at the conduction edge: the band's two branches lie 146 meV apart. The edge lies 0.110 Å⁻¹ from the zone-boundary point k = (0, 1, 0), where time reversal makes them meet, and 51 meV lower than the band there. Near that point they part by 2αk, with a linear coefficient α of 0.75 eV Å along [1 0 0], 0.46 along [0 1 0], and next to nothing at right angles to both. The spins circle round the point at right angles to k, in Rashba's pattern. Their component along any one axis makes up at most 50% of their squared length, with each direction of k weighted by its splitting squared. Rashba's pattern makes up 100% of the spins' squared length, with the same weights."]}, "run_times": {"this_property": ["r²SCAN single point, 2 runs (14 atoms): 22 s (32 k-points) and 42 s (96 k-points) on 4 vCPUs (Intel Xeon).", "r²SCAN single point with band energies (14 atoms, 32 k-points, bands at 54 k-points): 9 s on 16 vCPUs (AMD EPYC).", "r²SCAN single point with band energies (14 atoms, 32 k-points, bands at 4 k-points): 17 s on 4 vCPUs (Intel Xeon).", "r²SCAN+SOC single point with band energies (14 atoms, 32 k-points, with a search for the band edges over many further k-points): 65 s on 16 vCPUs (AMD EPYC).", "Together these used 25 vCPU-minutes."]}}